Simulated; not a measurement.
{"formula": "Zr2RuPtBi2", "space_group": "I-42d", "property": "infrared spectrum", "method": {"name": "r²SCAN, from the harmonic vibrations at Γ and the Born charges", "program": "dft", "known_error": "In our tests of r²SCAN on 200 measured infrared and Raman lines of 41 crystals, half of the frequencies were within 1.6% and nine in ten within 7%, soft ones worst, but no intensity was compared with a measurement."}, "notes": ["By symmetry, the optical modes are 2A1 + 4B1, seen in Raman spectra alone; 5B2 + 9E, seen in both Raman and infrared spectra; and 4A2, seen in neither.", "Only a few kinds of bond are examined in naming a mode's motion, so it may also stretch others.", "The lines are at their harmonic, transverse frequencies. Stability away from Γ wasn't calculated. Intensities are areas, averaged over directions and for a mole of the formula as it's written. A relative one has the largest as 100, and is null where symmetry forbids the line. Brackets give the direction of the field that is absorbed. Only the main shares of the kinetic energy are given.", "The values leave out spin–orbit coupling."], "caution": "The crystal's structure or ground state is in some doubt; see the notes after the results.", "structure": {"cell": {"a": 6.461, "c": 12.878}, "sites": [["Zr", "8d", 0.2462, 0.25, 0.125], ["Ru", "4a", 0, 0, 0], ["Pt", "4b", 0, 0, 0.5], ["Bi", "8d", 0.7591, 0.25, 0.125]], "relaxed_in": "r²SCAN", "starting_structure": "a calculated one from the Open Quantum Materials Database"}, "values": {"infrared_active_lines": 14, "strongest_line_cm-1": 203, "its_intensity_km_per_mol": 1043, "total_intensity_km_per_mol": 2123, "highest_polar_longitudinal_frequency_cm-1": 230, "lines": [{"frequency_cm-1": 78, "symmetry": "E (⊥ c)", "relative_intensity": 0, "raman_active": true, "kinetic_energy": "Bi 63%, Pt 24%"}, {"frequency_cm-1": 79, "symmetry": "B2 (∥ c)", "relative_intensity": 1, "raman_active": true, "kinetic_energy": "Bi 67%"}, {"frequency_cm-1": 81, "symmetry": "B1", "relative_intensity": null, "raman_active": true, "kinetic_energy": "Bi 63%, Pt 24%"}, {"frequency_cm-1": 87, "symmetry": "A2", "relative_intensity": null, "raman_active": false, "kinetic_energy": "Bi 80%, Zr 20%", "motion": "stretches Pt–Bi"}, {"frequency_cm-1": 90, "symmetry": "A1", "relative_intensity": null, "raman_active": true, "kinetic_energy": "Bi 80%, Zr 20%"}, {"frequency_cm-1": 95, "symmetry": "A2", "relative_intensity": null, "raman_active": false, "kinetic_energy": "Bi 77%, Zr 23%"}, {"frequency_cm-1": 100, "symmetry": "E (⊥ c)", "relative_intensity": 0, "raman_active": true, "kinetic_energy": "Bi 73%, Pt 18%"}, {"frequency_cm-1": 119, "symmetry": "B1", "relative_intensity": null, "raman_active": true, "kinetic_energy": "Pt 64%, Zr 21%", "motion": "stretches Pt–Bi"}, {"frequency_cm-1": 120, "symmetry": "E (⊥ c)", "relative_intensity": 0, "raman_active": true, "kinetic_energy": "Pt 70%, Bi 16%", "motion": "stretches Pt–Bi"}, {"frequency_cm-1": 123, "symmetry": "B2 (∥ c)", "relative_intensity": 4, "raman_active": true, "kinetic_energy": "Pt 55%, Bi 22%, Zr 20%", "motion": "stretches Pt–Bi"}, {"frequency_cm-1": 137, "symmetry": "E (⊥ c)", "relative_intensity": 8, "raman_active": true, "kinetic_energy": "Pt 52%, Bi 41%", "motion": "stretches Pt–Bi"}, {"frequency_cm-1": 159, "symmetry": "B2 (∥ c)", "relative_intensity": 0, "raman_active": true, "kinetic_energy": "Zr 48%, Bi 37%"}, {"frequency_cm-1": 160, "symmetry": "E (⊥ c)", "relative_intensity": 7, "raman_active": true, "kinetic_energy": "Ru 41%, Zr 34%, Bi 23%", "motion": "stretches Ru–Bi"}, {"frequency_cm-1": 166, "symmetry": "E (⊥ c)", "relative_intensity": 18, "raman_active": true, "kinetic_energy": "Zr 83%"}, {"frequency_cm-1": 181, "symmetry": "E (⊥ c)", "relative_intensity": 2, "raman_active": true, "kinetic_energy": "Zr 50%, Ru 37%"}, {"frequency_cm-1": 183, "symmetry": "B1", "relative_intensity": null, "raman_active": true, "kinetic_energy": "Zr 58%, Ru 20%"}, {"frequency_cm-1": 189, "symmetry": "B2 (∥ c)", "relative_intensity": 17, "raman_active": true, "kinetic_energy": "Zr 46%, Ru 26%, Bi 26%", "motion": "stretches Ru–Bi"}, {"frequency_cm-1": 190, "symmetry": "B2 (∥ c)", "relative_intensity": 44, "raman_active": true, "kinetic_energy": "Zr 58%, Ru 32%"}, {"frequency_cm-1": 193, "symmetry": "E (⊥ c)", "relative_intensity": 1, "raman_active": true, "kinetic_energy": "Zr 60%, Ru 19%, Bi 17%"}, {"frequency_cm-1": 199, "symmetry": "A2", "relative_intensity": null, "raman_active": false, "kinetic_energy": "Zr 77%, Bi 23%"}, {"frequency_cm-1": 200, "symmetry": "B1", "relative_intensity": null, "raman_active": true, "kinetic_energy": "Ru 74%", "motion": "stretches Ru–Bi"}, {"frequency_cm-1": 203, "symmetry": "E (⊥ c)", "relative_intensity": 100, "raman_active": true, "kinetic_energy": "Ru 65%, Zr 29%", "motion": "stretches Ru–Bi"}, {"frequency_cm-1": 203, "symmetry": "A2", "relative_intensity": null, "raman_active": false, "kinetic_energy": "Zr 81%, Bi 19%"}, {"frequency_cm-1": 204, "symmetry": "A1", "relative_intensity": null, "raman_active": true, "kinetic_energy": "Zr 80%, Bi 20%"}]}, "ground_state": {"method": "r²SCAN", "program": "dft", "energy_above_hull_meV_per_atom": 0, "magnetic_order": "none"}, "notes_on_the_results": {"notes": ["The Born charges, as means over directions and each element's atoms, are 3.00 for Zr, −6.54 for Ru, −3.44 for Pt and 1.99 for Bi. A line's dipole needn't follow from the mean Born charges, since their principal values run from 2.45 to 3.62 for Zr.", "The remaining notes are on the crystal's structure and ground state.", "Spin–orbit coupling narrows the gap in r²SCAN little, if at all. In our tests on such compounds of Pb, Bi or Po, that gap was typically 20 to 30% narrower than HSE06's, which may itself be too wide."]}, "run_times": {"this_property": ["r²SCAN DFPT Γ-point phonons, permittivity and Born charges with their ground state (12 atoms, 5×5×5 k-mesh, further k-points of its own for the field's response): 1.9 min on 16 vCPUs (AMD EPYC)."]}}